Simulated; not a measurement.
{"formula": "Li7OsO6", "space_group": "P1", "property": "band gap", "method": {"name": "HSE06, without phonons or spin–orbit coupling", "program": "dft", "known_error": "In our one test on a magnet of a 4d or 5d metal HSE06's gap was about 2 eV wider than the measured one, and in 44 magnetic insulators of 3d metals it missed by 0.7 eV on average."}, "notes": ["Whether the gap is direct is judged in the zone of the magnetic cell, which is twice as large as the crystal's primitive cell and folds its bands.", "Excitations within a partly filled d shell can absorb light far below this gap.", "Spin–orbit coupling, which is left out, may change this gap.", "The remaining notes are on the crystal's structure and ground state.", "The magnetic orders were compared without spin–orbit coupling, which is strong on Os, and can change which is lowest.", "r²SCAN can choose the wrong magnetic order, or give one to a crystal that really has none."], "structure": {"cell": {"a": 5.28, "b": 5.368, "c": 5.767, "alpha": 90.95, "beta": 115.86, "gamma": 119.41}, "sites": [["Li", "1a", 0, 0, 0], ["Li", "1a", 0.04, 0.8528, 0.4264], ["Li", "1a", 0.1495, 0.2544, 0.7283], ["Li", "1a", 0.4512, 0.7512, 0.01], ["Li", "1a", 0.5921, 0.1297, 0.3782], ["Li", "1a", 0.6836, 0.3518, 0.0047], ["Li", "1a", 0.8959, 0.5978, 0.7419], ["Os", "1a", 0.3036, 0.5039, 0.3846], ["O", "1a", 0.1412, 0.7271, 0.1428], ["O", "1a", 0.1566, 0.5846, 0.6199], ["O", "1a", 0.4159, 0.3953, 0.1248], ["O", "1a", 0.4509, 0.2766, 0.6116], ["O", "1a", 0.768, 0.8648, 0.6053], ["O", "1a", 0.8484, 0.1288, 0.1793]], "relaxed_in": "r²SCAN", "starting_structure": "a calculated one from the Materials Project"}, "values": {"band_gap_eV": 2.83, "gap_type": "indirect", "least_direct_gap_eV": 2.89, "band_gap_with_spin_orbit_eV": null}, "ground_state": {"method": "r²SCAN", "program": "dft", "energy_above_hull_meV_per_atom": 2, "band_gap_eV": 1.56, "band_gap_with_spin_orbit_eV": 1.33, "magnetic_order": "antiferromagnetic"}, "notes_on_the_results": {"notes": ["HSE06 with spin–orbit coupling isn't set up here for magnets. The change that the coupling makes in r²SCAN would leave a gap of 2.61 eV, but what it does to this partly filled shell there needn't hold in HSE06."]}, "run_times": {"this_property": ["HSE06 single point with band energies (28 atoms, 36 k-points, bands at 8 k-points, spin-polarised): 71 s on 16 vCPUs (AMD EPYC)."]}}